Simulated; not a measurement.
{"formula": "La12Co6Ni", "space_group": "Im-3", "property": "relaxed structure and formation energy", "method": {"name": "r²SCAN", "program": "dft", "known_error": "On magnetic metals in our tests, it missed measured formation enthalpies by 0.08 eV per atom and volumes by 2% on average. Its competing phases and elements may have used any of our builds. Put on one zero, their energies agreed within 0.13 meV per atom in nine of ten, but about one magnetic run in fifty ended in another state."}, "notes": ["A learned potential took the relaxation's first steps, and DFT finished it. No distortion of lower symmetry was looked for, except any that an order of spins or orbitals brings, so the crystal may be unstable against one.", "The hull is built from a list of measured and predicted phases of these elements, in the same method. Most of those were relaxed by a learned potential and then loosely by DFT, which in a few left the potential's cell as it was.", "In our tests the cohesive energies of 22 transition metals missed by 0.4 eV per atom on average, and a compound carries its elements' errors in proportion.", "The states at the Fermi level are averaged over about 0.1 eV.", "The formation energy is relative to double hcp La, ferromagnetic fcc Co (lower in r²SCAN than its usual form) and ferromagnetic fcc Ni.", "Our list of phases has no other structure of this formula, so none was compared.", "r²SCAN puts the magnetic metals Cr, Fe and Co too low in energy beside many of their compounds, so one that has been made can seem unstable, most of all where that element is among its competing phases. In our tests, the formation energies of CoSb, Co₂P, Zr₂Co, HfCo₂, FeGe, FeSi and Cr₃Si lay about 0.1 to 0.2 eV per atom above measured ones, but those of Pt's alloys with Cr or Fe (CrPt₃, FePt, FePt₃ and Fe₃Pt) lay about as far below.", "r²SCAN can give a metal moments that are too large, or that the real one lacks, and can choose the wrong order."], "caution": "Some of these results are doubtful; see the notes after them.", "structure": {"cell": {"a": 10.051}, "sites": [["La", "24g", 0, 0.1893, 0.3047], ["Co", "12e", 0.1135, 0, 0.5], ["Ni", "2a", 0, 0, 0]], "relaxed_in": "r²SCAN", "before_relaxation": {"source": "a guess, made by putting other elements into a known structure and scaling its cell", "space_group": "Im-3", "cell": {"a": 10.009}, "sites": [["La", "24g", 0, 0.1942, 0.3002], ["Co", "12e", 0.1131, 0, 0.5], ["Ni", "2a", 0, 0, 0]]}}, "values": {"formation_energy_eV_per_atom": 0.043, "energy_above_hull_meV_per_atom": 130, "cohesive_energy_eV_per_atom": 4.18, "band_gap_eV": 0.0, "states_at_fermi_level_per_eV_per_atom": 0.91, "unenhanced_sommerfeld_coefficient_mJ_per_K2_per_mol_of_atoms": 2.15, "density_g_per_cm3": 6.8, "volume_Å3_per_atom": 26.72, "magnetic_order": "ferrimagnetic", "kind_of_order_is_decided_in_this_method": false, "net_moment_μB_per_formula_unit": 0.89, "dimensions_of_bonding": 3, "is_polar": false, "nearest_neighbours_Å": {"Co–Co": 2.28, "La–Co": 2.79, "La–Ni": 3.6}, "neighbours": {"La": "3 Co (1 at 2.79 and 2 at 2.96 Å), 1 Ni at 3.60 Å and 9 La (4 at 3.69, 4 at 3.79 and 1 at 3.80 Å) [1 more Co at 3.67 Å]", "Co": "1 Co at 2.28 Å and 6 La (2 at 2.79 and 4 at 2.96 Å)", "Ni": "12 La at 3.60 Å [icosahedron]"}, "lowest_mixture_of_other_formulas": [{"formula": "LaCo", "space_group": "P6_3/mmc", "share_of_atoms": 0.503, "formation_energy_eV_per_atom": -0.07, "structure_is_from": "our own calculations"}, {"formula": "La4Co", "space_group": "I4_1/amd", "share_of_atoms": 0.322, "formation_energy_eV_per_atom": -0.05, "structure_is_from": "Alexandria"}, {"formula": "La7Ni3", "space_group": "P6_3mc", "share_of_atoms": 0.175, "formation_energy_eV_per_atom": -0.2, "structure_is_from": "the Materials Project"}], "energy_above_that_mixture_meV_per_atom": 130}, "notes_on_the_results": {"notes": ["The magnetic order is undecided, since the lowest states are too close to rank with confidence.", "A non-collinear magnetic order, of which none was calculated, is likely to be lower."]}, "run_times": {"relaxation_and_ground_state": ["The learned potential PET-OMat, first guess at the structure, which DFT may not use (19 atoms): 7 s on 4 vCPUs (AMD EPYC).", "r²SCAN single point, 3 runs (19 atoms): from 22 s (4×4×4 k-mesh, light settings) to 57 s (3×3×3 k-mesh, spin-polarised) on 4 vCPUs (Intel Xeon), summing to 2.2 min.", "r²SCAN single point, 8 runs (spin-polarised): from 35 s (38 atoms, 32 k-points, light settings) to 3.0 min (38 atoms, 108 k-points) on 16 vCPUs, summing to 11 min.", "r²SCAN relaxation (19 atoms, 5×5×5 k-mesh, spin-polarised, 5 steps): 58 s on 16 vCPUs (Intel Xeon).", "r²SCAN single point, 3 runs (spin-polarised, light settings): from 2.0 min (19 atoms, 4×4×4 k-mesh) to 2.8 min (38 atoms, 32 k-points) on 16 vCPUs (Intel Xeon), summing to 7.5 min.", "r²SCAN single point with band energies (19 atoms, 6×6×6 k-mesh, bands at 95 k-points, spin-polarised): 93 s on 16 vCPUs (AMD EPYC).", "Together these used 5.7 vCPU-hours."]}}